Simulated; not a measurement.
{"formula": "NiS2", "space_group": "P2_1/c", "property": "relaxed structure and formation energy", "method": {"name": "r²SCAN+rVV10", "program": "dft", "known_error": "On layered crystals in our tests, it missed measured formation enthalpies by 0.08 eV per atom and volumes by 1.9% on average. Its competing phases and elements may have used any of our builds. Put on one zero, their energies agreed within 0.13 meV per atom in nine of ten, but about one magnetic run in fifty ended in another state."}, "notes": ["The hull is built from a list of measured and predicted phases of these elements, in the same method. Most of those were relaxed by a learned potential and then loosely by DFT, which in a few left the potential's cell as it was.", "In our tests the cohesive energies of 22 transition metals missed by 0.4 eV per atom on average, and a compound carries its elements' errors in proportion.", "The formation energy is relative to ferromagnetic fcc Ni and orthorhombic S₈.", "The relaxed crystal is itself among the listed phases, one from the Materials Project."], "caution": "Some of these results are doubtful; see the notes after them.", "values": {"formation_energy_eV_per_atom": -0.351, "energy_above_hull_meV_per_atom": 109, "cohesive_energy_eV_per_atom": 4.04, "band_gap_eV": 0.0, "states_at_fermi_level_per_eV_per_atom": 0.05, "unenhanced_sommerfeld_coefficient_mJ_per_K2_per_mol_of_atoms": 0.11, "density_g_per_cm3": 4.13, "volume_Å3_per_atom": 16.46, "magnetic_order": "none", "dimensions_of_bonding": 2, "is_polar": false, "nearest_neighbours_Å": {"S–S": 2.11, "Ni–S": 2.18}, "neighbours": {"Ni": "6 S (4 at 2.18 and 2 at 3.07 Å) [NiS₄ square; 4 more S at 3.34 to 3.41 Å]", "S": "1 S at 2.11 Å and 3 Ni (2 at 2.18 and 1 at 3.07 Å)"}, "shortest_distances_of_other_pairs_Å": {"Ni–Ni": 3.73}, "lowest_mixture_of_other_formulas": [{"formula": "Ni3S8", "space_group": "R-3", "share_of_atoms": 0.611, "formation_energy_eV_per_atom": -0.329, "structure_is_from": "Alexandria"}, {"formula": "Ni3S4", "space_group": "Fd-3m", "share_of_atoms": 0.389, "formation_energy_eV_per_atom": -0.506, "structure_is_from": "the Materials Project"}], "energy_above_that_mixture_meV_per_atom": 47}, "measured": ["Measured on NiS2 (vaesite, Pa-3): band gap 0.3 eV (300 K, approximate value).", "Measured on NiS2 (Pa-3): band gap 0.27 eV.", "Measured on NiS2 (pyrite, Pa-3): band gap 0.3 eV.", "Measured on NiS2 (Pa-3): density 4.435 g/cm³ (300 K).", "Measured on NiS2 (vaesite, Pa-3): density 4.45 g/cm³ (calculated from X-ray cell).", "Measured on NiS2 (vaesite, Pa-3): density 4.46 g/cm³ (Ni-saturated phase, X-ray lattice data).", "Measured on NiS2 (Pa-3): formation enthalpy -131.4 kJ/mol (298 K).", "Measured on NiS2 (Pa-3): formation enthalpy -140 kJ/mol (298 K).", "Measured on NiS2 (Pa-3): volume 15.24 Å³/atom (135 K, diffraction).", "Measured on NiS2 (Pa-3): volume 15.32 Å³/atom (295 K, diffraction)."], "structure": {"cell": {"a": 3.913, "b": 5.227, "c": 5.32, "beta": 114.83}, "sites": [["Ni", "2a", 0, 0, 0], ["S", "4e", 0.1593, 0.1171, 0.6713]], "relaxed_in": "r²SCAN+rVV10", "before_relaxation": {"source": "a calculated one from the Alexandria database", "space_group": "P2_1/c", "cell": {"a": 4.426, "b": 5.229, "c": 5.334, "beta": 111.38}, "sites": [["Ni", "2a", 0, 0, 0], ["S", "4e", 0.1388, 0.1168, 0.6654]]}}, "notes_on_the_results": {"notes": ["DFT reaches this structure both by itself and after a learned potential has taken the relaxation's first steps. No distortion of lower symmetry was looked for, except any that an order of spins or orbitals brings, so the crystal may be unstable against one.", "The states at the Fermi level are averaged over about 0.1 eV. Its bands overlap so little that this average may be what gives it most of them, so they and the Sommerfeld coefficient are only rough.", "Through its 6 S, Ni shares edges with 2 Ni, and corners with 8 Ni (Ni–S–Ni 118°).", "The strongest bonds, judged by their lengths, form layers, and the shortest contact between those is Ni–S at 3.07 Å.", "The crystal lies 109 meV per atom above another structure of this formula, a measured one (COD 9008392) in space group Pa-3. That structure has a formation energy of −0.460 eV per atom and 15.2 Å³ per atom, and is listed with 12 atoms in its primitive cell. On its own mesh of k-points, that structure's gap is 0.6 eV in r²SCAN+rVV10 (a full calculation may find another magnetic order, and a gap that differs by about 1 eV).", "No lower state came from starting with parallel spins.", "Any gap is under 0.05 eV, as the valence and conduction bands touch or nearly do.", "Its bands, in r²SCAN+rVV10, touch or overlap only slightly, and that functional can close a real gap."]}, "run_times": {"relaxation_and_ground_state": ["The learned potential PET-OMat, first guess at the structure, which DFT may not use (6 atoms): 26 s on 4 vCPUs (AMD EPYC).", "r²SCAN+rVV10 single point, 7 runs (6 atoms): from 6 s (120 k-points, light settings) to 14 s (384 k-points) on 4 vCPUs (AMD EPYC), summing to 70 s.", "r²SCAN+rVV10 relaxation, 2 runs (6 atoms): 9 s (180 k-points, 8 steps) and 12 s (384 k-points, 3 steps) on 16 vCPUs (AMD EPYC).", "r²SCAN+rVV10 relaxation, 3 runs (6 atoms): from 10 s (144 k-points, 3 steps) to 12 s (90 k-points, 6 steps) on 4 vCPUs (AMD EPYC), summing to 34 s.", "r²SCAN+rVV10 single point with band energies, 2 runs (6 atoms, 240 k-points): 5 s (bands at 364 k-points) and 15 s (bands at 2,104 k-points) on 16 vCPUs (AMD EPYC).", "r²SCAN+rVV10 single point with band energies, 2 runs (6 atoms, 240 k-points): 8 s (bands at 28 k-points) and 8 s (bands at 20 k-points) on 4 vCPUs (AMD EPYC).", "Together these used 21 vCPU-minutes."]}}